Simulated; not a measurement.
{"formula": "MgZn2S3", "space_group": "Imm2", "property": "point defect", "of": {"defect": "N on S's site", "site": ["S", "2b", 0, 0.5, 0.2335]}, "method": {"name": "r²SCAN supercell at one k-point, searched from several starting structures in PBEsol, corrected for its size, and set against HSE06's band edges", "program": "VASP 6.6.1, with our DFT code for the band edges and the permittivity, and pydefect 0.10.1 for the correction", "known_error": "Twenty-four acceptors' levels were 0.26 eV from measured ones on average, and mostly too deep, and localised holes were up to 0.8 eV too deep; formation energies were 0.5 eV off for Schottky and Frenkel pairs, nearly all in halides, and a like calculation of neutral oxygen vacancies was 0.8 eV off."}, "notes": ["The remaining notes are on the crystal's structure and ground state.", "The gap in r²SCAN is typically 20 to 30% too narrow, by our tests."], "caution": "Some of these results are doubtful; see the notes after them.", "structure": {"cell": {"a": 3.869, "b": 11.63, "c": 5.489}, "sites": [["Mg", "2a", 0, 0, 0], ["Zn", "4d", 0, 0.3315, 0.001], ["S", "2b", 0, 0.5, 0.2335], ["S", "4d", 0, 0.1716, 0.2585]], "relaxed_in": "r²SCAN", "starting_structure": "a calculated one from the Alexandria database"}, "values": {"host_band_gap_eV": 3.69, "stable_charges": null, "transition_levels": [{"charges": "+2/+1", "above_valence_band_eV": null, "below_conduction_band_eV": null}, {"charges": "+1/0", "above_valence_band_eV": null, "below_conduction_band_eV": null}, {"charges": "0/-1", "above_valence_band_eV": 0.91, "below_conduction_band_eV": 2.78, "kind": "hole localised at the defect"}], "formation_energy_with_fermi_level_at_valence_band_top_eV": {"+3": null, "+2": null, "+1": null, "0": 2.49, "-1": 3.4}, "formation_energy_with_fermi_level_in_mid_gap_eV": 1.56, "growth_for_these_energies": {"favours_the_defect": "most", "chemical_potentials_from_elements_at_0_K_eV": {"N": -1.03, "S": -1.96}, "in_equilibrium_with": ["the phases into which the crystal would decompose, in its place", "N₂ gas at 1000 K and 1 bar", "elemental Zn", "solid ZnS from the Materials Project"]}, "unpaired_electrons": {"+2": null, "+1": 0, "0": 1, "-1": 0}, "capture_of_a_carrier": {"charge_before": 0, "captures": "electron", "zero_phonon_line_eV": 2.78, "relaxation_energy_eV": 0.52, "mean_phonon_energy_meV": 41, "huang_rhys_factor": 12.7, "classical_barrier_to_nonradiative_capture_eV": 2.42, "emission_peak_if_radiative_eV": 2.26, "emission_width_at_300_K_eV": 0.43}}, "ground_state": {"method": "r²SCAN", "program": "our DFT code", "energy_above_hull_meV_per_atom": 21, "magnetic_order": "none"}, "notes_on_the_results": {"notes": ["Charges from +3 to −1 were calculated, in a supercell of 48 atoms whose images lie 9.5 Å apart. There, at one mean-value k-point, away from Γ, VASP relaxed 21 defect structures with PBEsol, and then, with r²SCAN, the best at each charge that the defect held. A relaxation stops, often at its first step in the second functional, once it is predicted to gain under 4 meV more in the first or 8 meV in the second, and that gain is counted. One that runs out of steps may have up to 50 meV left. The size correction (after Kumagai and Oba) uses a static permittivity of 7.7 to 7.9 by axis. Of two sites it is on the one that is lowest at a charge of −1, by 0.15 eV in PBEsol. Its other charges were started only there, and on another site its levels may differ.", "Aligned by the mean electrostatic potential, HSE06's valence-band top lies 0.46 eV below r²SCAN's, and its conduction-band bottom 0.13 eV above r²SCAN's, whose gap is 3.10 eV with the supercell's settings. Unless it is said below, a deep level stays put while those edges move, so its depth changes by that edge's shift.", "At the level (0/−1) the hole is localised on a single N (one with 2 Mg and 2 Zn neighbours). Its energy is taken from the orbital that it empties, in the distorted cell with that orbital filled, since r²SCAN would spread it out, and moves with the valence-band top from r²SCAN to HSE06.", "At a charge of −1, it has 2 Zn at 1.95 Å and 2 Mg at 2.02 Å, where S had 2 Zn at 2.34 Å and 2 Mg at 2.43 Å. At a charge of +2, with one unpaired electron and 86% of the atoms' spin on one S and one N, it has 1 S at 1.67 Å, 1 Zn at 2.09 Å and 2 Mg at 2.14 Å, where S had 2 Zn at 2.34 Å and 2 Mg at 2.43 Å (of which 1 Zn is now 3.15 Å away), and lies 0.3 Å off the site, and one S atom has moved 2.2 Å towards the defect's site. At a charge of 0 the defect has the localised hole. 63% of its orbital is on one N. The N's 2 bonds to Zn, of 1.95 Å, lengthen by 0.05 Å, and its 2 bonds to Mg, of 2.02 Å, lengthen by 0.15 Å.", "At a charge of +1 it or the atoms near it can rearrange, but the best such structure that was found misses being stable by 0.48 eV where it comes nearest: it has 1 S at 1.84 Å, 2 Zn at 2.03 Å and 1 Mg at 2.10 Å, where S had 2 Zn at 2.34 Å and 2 Mg at 2.43 Å (of which 1 Mg is now 3.87 Å away), and lies 1.0 Å off the site, and one S atom has moved 1.1 Å towards the defect's site.", "These energies put the crystal 21 meV per atom above its competing phases of other formulas, which is within the functional's error, so it is taken as level with them, which narrows the chemical potentials' range or fixes them.", "At a charge of 0 the defect can capture an electron from the conduction-band bottom, which frees 2.78 eV. The atoms then move, by 2.0 amu^½ Å in mass-weighted distance, and give 0.52 eV to phonons, so the emission peaks at 2.26 eV. Of that relaxation, 0.15 eV is the correction for the cell's size, mostly for the ions' polarisation beyond it. The motion and its forces are only those within the cell. By the forces that set off that motion, the phonons' mean energy is 41 meV, and so the Huang–Rhys factor is 13. That makes the band 0.35 eV wide at half its height in the cold, and 0.43 eV at 300 K. The two states' parabolas cross 2.4 eV up, which is the classical barrier to capture without light. Any error in HSE06's gap passes into these energies. Stiff modes rule the phonons' mean energy, so the Huang–Rhys factor is a lower bound. In our tests in GaN, this method's emission peaks were 0.15 to 0.9 eV too low.", "Where this defect's charge is +3, +2 or +1, an atom has left its site, or a carrier lies some way off, so the defect has no clear centre. The size correction's point charge is then put at whichever of several places, among the defect's parts, makes the correction largest. One point charge describes so extended a defect only roughly, so those energies and their levels are less sure.", "The closed shell at a charge of +1 came out unstable beside a stable open one, from whose structure it wasn't started. So a lower form or spin of it may have been missed, and its energy and levels aren't settled.", "These numbers aren't settled, and are only for information. With the Fermi level at the valence-band top, the formation energy came out at 2.89 eV at a charge of +1.", "N₂ is taken as no richer than at 1000 K and 1 bar, and all else is at 0 K. With the Fermi level less than 0.29 eV below the conduction-band bottom its energy is below zero, so it would form until it had pushed the Fermi level back.", "The size correction reaches 1.7 eV, so the energy at a charge of +3 is less sure. Only the nearest neighbours are listed, so longer bonds may be left out. HSE06 often makes so wide a gap too narrow, by a few tenths of an eV or, in the widest, by over 2 eV, so levels may lie further from one edge or both than is given, and one just inside the true gap may be missed. The edges' error also passes into the formation energies of charged states, and of those with a shallow or localised carrier.", "Another form of this crystal is 4 meV per atom lower, so this one may be unstable to a distortion that this supercell can't hold.", "With two or more holes, this defect may have a lower structure than the search found, since the atoms around it can then bond or move in more ways than were tried. So the values that this is likeliest to change aren't given, and the others are for the structures that were found."]}, "run_times": {"this_property": ["Our DFT code, r²SCAN single point (6 atoms, 72 k-points): 8 s on 4 vCPUs (AMD EPYC).", "Our DFT code, HSE06 single point (6 atoms, 48 k-points): 18 s on 16 vCPUs (AMD EPYC).", "Our DFT code, r²SCAN single point with band energies (6 atoms, 144 k-points, bands at 4 k-points): 8 s on 4 vCPUs (AMD EPYC).", "Our DFT code, r²SCAN DFPT Γ-point phonons, permittivity and Born charges with their ground state (6 atoms, 72 k-points, further k-points of its own for the field's response): 30 s on 4 vCPUs (AMD EPYC).", "pydefect, finite-size charge corrections, 27 runs: 2 to 4 s each on 4 vCPUs, summing to 70 s.", "Its runs, timed or not, include those on the perfect crystal, and any on an element, but not those behind its hull of competing phases."]}}